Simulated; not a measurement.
{"formula": "K2CrO4", "space_group": "Pnma", "property": "relaxed structure and ground state", "method": {"name": "optB88-vdW", "program": "VASP 6.6.1", "in_general": "The crystal is relaxed with density functional theory in VASP, a plane-wave PAW code, using optB88-vdW, a nonlocal van der Waals functional, with spin. DFT starts from a learned potential's guess (PET-MAD or PET-OMat) where that lies near the starting structure, and from the starting structure too where the guess goes far. A few collinear magnetic orders are tried wherever a moment survives, and the relaxation keeps the starting symmetry unless such an order lowers it. All this is at 0 K, for perfectly ordered crystals, without zero-point energy, spin–orbit coupling or a Hubbard U. VASP gives the energies, forces and stresses, and our own optimiser moves the atoms and the cell, with the stress corrected for the finite cutoff."}, "structure": {"cell": {"a": 7.628, "b": 5.848, "c": 10.329}, "sites": [["K", "4c", 0.0148, 0.25, 0.1968], ["K", "4c", 0.3368, 0.25, 0.9134], ["Cr", "4c", 0.2698, 0.25, 0.578], ["O", "4c", 0.2002, 0.25, 0.4257], ["O", "4c", 0.4863, 0.25, 0.5832], ["O", "8d", 0.1924, 0.0192, 0.6511]], "relaxed_in": "optB88-vdW", "starting_structure": "a measured one from the Crystallography Open Database", "before_relaxation": {"space_group": "Pnma", "cell": {"a": 7.663, "b": 5.922, "c": 10.388}, "sites": [["K", "4c", 0.0111, 0.25, 0.1998], ["K", "4c", 0.3346, 0.25, 0.9145], ["Cr", "4c", 0.271, 0.25, 0.5794], ["O", "4c", 0.1976, 0.25, 0.43], ["O", "4c", 0.4845, 0.25, 0.58], ["O", "8d", 0.1978, 0.0233, 0.6529]]}}, "values": {"volume_Å3_per_atom": 16.46, "density_g_per_cm3": 2.8, "formation_energy_eV_per_atom": -2.267, "band_gap_eV": 2.92, "least_direct_gap_eV": 2.92, "magnetic_order": "none"}, "measured": ["Measured at an unlisted temperature: a = 7.663 Å, b = 5.922 Å and c = 10.388 Å (McGinnety, Acta Crystallographica B, 1972; COD 9007570). The relaxed volume is 2.3% smaller. In the measured cell, the relaxed fractional coordinates put every atom within 0.06 Å of its measured place."], "notes_on_the_results": {"notes": ["Relaxed K₂CrO₄: space group Pnma, 28 atoms in the primitive cell, 16.46 Å³ per atom, 2.80 g/cm³", "Neighbours: K1 has 9 O at 2.71 to 3.15 Å. K2 has 10 O at 2.67 to 3.23 Å [1 more O at 3.60 Å]. Cr has 4 O (1 at 1.65 and 3 at 1.66 Å) [CrO₄ tetrahedron]. O1 has 1 Cr at 1.66 Å and 5 K at 2.71 to 3.23 Å. O2 has 1 Cr at 1.65 Å and 4 K (1 at 2.67, 1 at 2.90 and 2 at 3.15 Å). O3 has 1 Cr at 1.66 Å and 5 K at 2.73 to 3.22 Å. The shortest K–Cr distance is 3.30 Å and K–K 3.82 Å.", "Formation energy: −2.267 eV per atom, from bcc K (space group Im-3m), antiferromagnetic bcc Cr (space group Im-3m) and O₂ molecules.", "Magnetism: no moments survive from a start with parallel spins.", "Band gap (optB88-vdW): 2.92 eV, direct, at Γ."]}, "run_times": {"this_calculation": ["The learned potential PET-OMat, first guess at the structure, which DFT may not use (28 atoms): 11 s on 4 vCPUs (AMD EPYC).", "VASP, optB88-vdW single point, 2 runs (28 atoms): 2.6 min (12 k-points, spin-polarised, light settings) and 3.7 min (54 k-points) on 32 vCPUs (AMD EPYC).", "The learned potential PET-OMat, finite-difference Hessian to precondition DFT's relaxation (28 atoms): 10 s on 4 vCPUs (AMD EPYC).", "VASP, optB88-vdW relaxation (28 atoms, 12 k-points, 5 steps): 8.8 min on 32 vCPUs (AMD EPYC).", "VASP, optB88-vdW single point with band energies (28 atoms, 24 k-points, bands at 72 k-points): 9.3 min on 32 vCPUs (AMD EPYC).", "Together these used 13 vCPU-hours."]}}